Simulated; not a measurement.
{"formula": "Cd12Ge17B8O58", "space_group": "P-4", "property": "a calculation that gave no result", "of": "relaxed structure and ground state", "method": {"name": "HSE06", "program": "VASP 6.6.1", "in_general": "The crystal is relaxed with density functional theory in VASP, a plane-wave PAW code, using HSE06, a hybrid functional with a quarter of exact exchange at short range, with spin. DFT starts from a learned potential's guess (PET-MAD or PET-OMat) where that lies near the starting structure, and from the starting structure too where the guess goes far. A few collinear magnetic orders are tried wherever a moment survives, and the relaxation keeps the starting symmetry unless such an order lowers it. All this is at 0 K, for perfectly ordered crystals, without zero-point energy, spin–orbit coupling, a Hubbard U or long-range dispersion forces. VASP gives the energies, forces and stresses, and our own optimiser moves the atoms and the cell, with the stress corrected for the finite cutoff."}, "notes": ["Its times may leave out other runs that it had begun."], "structure": {"relaxed_in": null, "starting_structure": "a measured one from the Crystallography Open Database", "before_relaxation": {"space_group": "P-4", "cell": {"a": 14.928, "c": 4.697}, "sites": [["Cd", "4h", 0.0108, 0.3253, 0.4838], ["Cd", "4h", 0.1064, 0.8537, 0.4898], ["Cd", "4h", 0.2461, 0.6383, 0.4972], ["Ge", "1a", 0, 0, 0], ["Ge", "4h", 0.1045, 0.5136, 0.9999], ["Ge", "4h", 0.192, 0.2827, 0.0009], ["Ge", "4h", 0.2168, 0.4223, 0.4981], ["Ge", "4h", 0.3553, 0.4624, 0.9927], ["B", "4h", 0.0276, 0.1849, 0.9626], ["B", "4h", 0.118, 0.7074, 0.9736], ["O", "2g", 0, 0.5, 0.1767], ["O", "4h", 0.0213, 0.0948, 0.7983], ["O", "4h", 0.0342, 0.1784, 0.2575], ["O", "4h", 0.0495, 0.7655, 0.8474], ["O", "4h", 0.1024, 0.6172, 0.8295], ["O", "4h", 0.1074, 0.2267, 0.8151], ["O", "4h", 0.1132, 0.4326, 0.7297], ["O", "4h", 0.1213, 0.706, 0.2741], ["O", "4h", 0.1432, 0.3491, 0.2665], ["O", "4h", 0.1862, 0.5193, 0.2697], ["O", "4h", 0.2052, 0.7373, 0.8346], ["O", "4h", 0.257, 0.3288, 0.7271], ["O", "4h", 0.2814, 0.5031, 0.7265], ["O", "4h", 0.3128, 0.394, 0.2634], ["O", "4h", 0.3988, 0.5584, 0.1622]]}}, "notes_on_the_results": {"notes": ["The cell is over our size limit for HSE06 in VASP, which counts its volume, electrons and k-points."]}, "run_times": {"this_calculation": ["The learned potential PET-MAD, first guess at the structure, which DFT may not use (95 atoms): 30 s on 4 vCPUs (Intel Xeon).", "VASP, r²SCAN single point, 2 runs (95 atoms): 51 min (4 k-points, spin-polarised, light settings) and 59 min (20 k-points) on 16 vCPUs (AMD EPYC).", "The learned potential PET-OMat, finite-difference Hessian to precondition DFT's relaxation (95 atoms): 33 s on 4 vCPUs (Intel Xeon).", "VASP, r²SCAN relaxation (95 atoms, 4 k-points, 4 steps): 87 min on 16 vCPUs (AMD EPYC).", "Together these used 53 vCPU-hours."]}}